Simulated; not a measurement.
{"formula": "Mg14ZnAl", "space_group": "Amm2", "property": "plasma frequency and Fermi velocity", "method": {"name": "r²SCAN", "program": "The DFT code and BoltzTraP2 26.3.1", "known_error": "In our tests on 28 metals, its plasma frequencies missed the measured ones by 13% in the median and were mostly too high, most of all in the magnets Fe and FeSn, at 1.7 and 2.6 times the measured."}, "notes": ["BoltzTraP2 interpolated the bands from 5211 irreducible k-points. The sums over the Fermi surface are at 300 K, without spin–orbit coupling. The plasma frequency is Drude's, unscreened. All electrons are taken to have one mean free path λ, which isn't calculated. Correlations that make electrons heavier are left out."], "structure": {"cell": {"a": 10.099, "b": 6.29, "c": 10.81}, "sites": [["Mg", "2a", 0, 0, 0], ["Mg", "2a", 0, 0, 0.5004], ["Mg", "4c", 0.2521, 0, 0.1675], ["Mg", "4c", 0.2536, 0, 0.6673], ["Mg", "4d", 0, 0.2497, 0.7525], ["Mg", "4e", 0.5, 0.2498, 0.247], ["Mg", "8f", 0.2628, 0.2485, 0.4209], ["Zn", "2b", 0.5, 0, 0.5045], ["Al", "2b", 0.5, 0, 0.0028]], "relaxed_in": "r²SCAN", "starting_structure": "a calculated one from the Alexandria database"}, "values": {"plasma_frequency_eV": 5.97, "rms_fermi_velocity_1e5_m_per_s": 8.94, "resistivity_times_mean_free_path_1e-16_ohm_m2": 13.1, "lowest_plasma_frequency_eV": 5.92, "highest_plasma_frequency_eV": 6.04, "resistivity_times_mean_free_path_along_best_axis_1e-16_ohm_m2": 12.9, "resistivity_times_mean_free_path_along_worst_axis_1e-16_ohm_m2": 13.5}, "ground_state": {"method": "r²SCAN", "program": "dft", "energy_above_hull_meV_per_atom": 32, "magnetic_order": "none"}, "notes_on_the_results": {"notes": ["The plasma frequency is 6.04 eV along a, 5.96 along c and 5.92 along b, with a root mean square of 5.97. On their own k-mesh, these sums have 0.37 states per eV and atom at the Fermi level.", "The resistivity times λ is 12.9 × 10⁻¹⁶ Ω m² along c, 12.9 along a and 13.5 along b, with a harmonic mean of 13.1."]}, "run_times": {"this_property": ["r²SCAN single point with band energies, 13 runs (16 atoms, 144 k-points): from 14 s (bands at 52 k-points) to 2.3 min (bands at 1,799 k-points) on 16 vCPUs (AMD EPYC), summing to 14 min.", "BoltzTraP2, band interpolation and Boltzmann transport, 5 runs (16 atoms, 10 bands): from 6 s (52 irreducible k-points) to 37 s (1,799 irreducible k-points) on 4 vCPUs (AMD EPYC), summing to 76 s.", "BoltzTraP2, band interpolation and Boltzmann transport (16 atoms, 10 bands, 5,211 irreducible k-points): 1.8 min on 32 vCPUs (AMD EPYC).", "Together these used 4.8 vCPU-hours."]}}